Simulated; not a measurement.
{"formula": "BiMg2FeO6", "space_group": "R3", "property": "surface energy and band edges", "of": {"face": "(0 0 0 1)", "terminations": ["Mg, with 3 O at 0.85 Å and Bi at 1.76 Å beneath it as cut", "Fe, with 3 O at 0.84 Å beneath it as cut"]}, "method": {"name": "r²SCAN+U (U = 2.5 eV on Fe) on a slab", "program": "dft"}, "notes": ["The cut breaks 12.6 Fe–O (2.13 Å) and 12.6 Mg–O (2.17 Å) bonds per nm², for the two new faces together.", "The slab's two sides differ, so its energy and stress are their means, and any pair of numbers is in the order of the terminations.", "With a U, the d or f electrons at a face may have several states, and no other was sought.", "The slab is bare and stoichiometric. A learned potential (PET-OMat) chose its cut.", "The values leave out spin–orbit coupling.", "The remaining notes are on the crystal's structure and ground state.", "In our tests on oxides, the gap in r²SCAN with a U missed measured ones by 0.5 eV on average, and was about as often too wide as too narrow.", "r²SCAN+U can choose the wrong magnetic order, or give one to a crystal that really has none."], "caution": "Some of these results are doubtful; see the notes after them.", "values": {"mean_surface_energy_J_per_m2": null, "ionisation_energy_eV": null, "electron_affinity_eV": null}, "structure": {"cell": {"a": 5.235, "c": 14.054}, "sites": [["Bi", "3a", 0, 0, 0], ["Mg", "3a", 0, 0, 0.2082], ["Mg", "3a", 0, 0, 0.7088], ["Fe", "3a", 0, 0, 0.4973], ["O", "9b", 0.0091, 0.6986, 0.1042], ["O", "9b", 0.0391, 0.3707, 0.2687]], "relaxed_in": "r²SCAN+U (U = 2.5 eV on Fe)", "starting_structure": "a calculated one from the Alexandria database", "slab": {"atoms": 100, "thickness_A": 23.4, "surface_cell": {"a": 5.24, "b": 9.07, "gamma": 90.0}}}, "ground_state": {"method": "r²SCAN+U", "program": "dft", "energy_above_hull_meV_per_atom": 21, "magnetic_order": "antiferromagnetic"}, "notes_on_the_results": {"notes": ["As cut, the slab has an electric field inside, from a polar cut or from charge that passes between its sides, and it wasn't relaxed. Another termination of this face needn't have one. Such a field tilts a slab's levels, and makes its energy depend on its thickness. So its figures are unreliable, and none is given as a value."], "on_the_method": {"known_error": "None applies, since it gives no value."}}, "run_times": {"this_property": ["The learned potential PET-OMat, first guess at the structure, which DFT may not use (20 atoms): 10 s on 4 vCPUs (AMD EPYC).", "The learned potential PET-OMat, screening and relaxations of candidate slabs, 6 runs: from 67 s (at most 96 atoms, 1 face) to 6.5 min (at most 200 atoms, 6 faces) on 16 vCPUs, summing to 17 min.", "r²SCAN+U single point, 34 runs (spin-polarised): from 13 s (20 atoms, 66 k-points) to 87 min (100 atoms, 66 k-points, cell with vacuum) on 16 vCPUs, summing to 5.0 h.", "r²SCAN+U single point, 2 runs (160 atoms, 30 k-points, spin-polarised, cell with vacuum): 10 min each on 32 vCPUs (Intel Xeon).", "r²SCAN+U relaxation in a fixed cell, 5 runs (spin-polarised, cell with vacuum): from 86 s (40 atoms, 12 k-points, 6 steps) to 6.5 min (60 atoms, 49 k-points, 6 steps) on 16 vCPUs (Intel Xeon), summing to 20 min.", "r²SCAN+U relaxation in a fixed cell (160 atoms, 16 k-points, spin-polarised, cell with vacuum, 7 steps): 7.5 min on 32 vCPUs (Intel Xeon).", "r²SCAN+U single point with band energies (60 atoms, 110 k-points, bands at 38 k-points, spin-polarised, cell with vacuum): 8.0 min on 16 vCPUs (Intel Xeon).", "r²SCAN+U single point with band energies (20 atoms, 32 k-points, bands at 1 k-point, spin-polarised): 56 s on 4 vCPUs (Intel Xeon).", "r²SCAN+U single point with band energies (160 atoms, 30 k-points, bands at 14 k-points, spin-polarised, cell with vacuum): 12 min on 32 vCPUs (Intel Xeon).", "HSE06 single point with band energies (20 atoms, 32 k-points, bands at 1 k-point, spin-polarised): 58 s on 16 vCPUs (AMD EPYC).", "HSE06 single point, 2 runs (spin-polarised, cell with vacuum): 2.6 min (40 atoms, 16 k-points) and 26 min (100 atoms, 6 k-points) on 16 vCPUs.", "Together these used 121 vCPU-hours.", "These runs were for 9 cuts of its faces together."]}}